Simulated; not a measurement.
{"formula": "CrSbSe", "space_group": "P2_1/c", "property": "altermagnetism and spin splitting", "method": {"name": "r²SCAN", "program": "dft", "known_error": "Its classing of a given order agreed with a second analysis for all 137 antiferromagnets in our tests, so it is as sure as the calculated order and structure."}, "notes": ["The values leave out spin–orbit coupling.", "The remaining notes are on the crystal's structure and ground state.", "r²SCAN can choose the wrong magnetic order, or give one to a crystal that really has none."], "caution": "The crystal's structure or ground state is in some doubt; see the notes after the results.", "values": {"is_altermagnet": false, "largest_spin_moment_within_a_sphere_μB": 3.05, "best_other_order_less_best_altermagnet_meV_per_magnetic_atom": -62}, "structure": {"cell": {"a": 6.656, "b": 6.432, "c": 6.551, "beta": 105.65}, "sites": [["Cr", "4e", 0.2275, 0.0107, 0.2389], ["Sb", "4e", 0.3577, 0.6263, 0.1513], ["Se", "4e", 0.1479, 0.1233, 0.8486]], "relaxed_in": "r²SCAN", "starting_structure": "a calculated one from the Alexandria database"}, "ground_state": {"method": "r²SCAN", "program": "dft", "energy_above_hull_meV_per_atom": 94, "magnetic_order": "antiferromagnetic"}, "notes_on_the_results": {"notes": ["In the calculated order, spins are parallel out to 3.73 Å, and opposed in all of the Cr–Cr pairs at 4.26 Å and in none at 4.45 Å. The real crystal's pattern can be another.", "It isn't an altermagnet, since a translation takes one spin's atoms to the other's, which makes the two spins' bands the same at every k-point. Of the orders that were searched, the best altermagnet lies 62 meV per Cr higher. That compares the best order of each sort on the structure and k-points of the search's rougher runs, and so leaves out what each gains by relaxing.", "The remaining notes are on the crystal's structure and ground state.", "The ground state's band edges weren't searched for again with spin–orbit coupling, so its gap with that may be too wide.", "Without a U, the gap in r²SCAN of a compound with moments on an open d shell can be several times too narrow."]}}